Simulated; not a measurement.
{"formula": "BaZnMoF7", "space_group": "P2_1/c", "property": "orbital make-up of the electronic states", "method": {"name": "r²SCAN+U (U = 2.7 eV on Mo), with Löwdin's projections of the states", "program": "our DFT code", "known_error": "In our tests on eleven compounds of Cr to Ni, VASP's U, which acts on other orbitals than our DFT code's, gave the d states 1 to 9 points more of the valence edge, in one made the lowest empty state another band's, and moved the d states' centre up by up to 0.4 eV and the anion's p down by up to 0.6 in the five where those were compared, while another choice of orbitals often changes a share by 10 to 60% of itself."}, "notes": ["Our DFT code projects the states on free atoms' orbitals, made orthogonal by Löwdin's method, and our own script averages over energy, so counts and shares are approximate.", "A shell's centre is the mean energy of the middle 80% of its filled states, over all its element's atoms, and its marks are the means around their 10% and 90% points. Its count includes its share of the bonds, so a formally empty shell has one too.", "What a shell has below the lowest energy that is counted, as in the 2s bands of N, O and F, is left out, so its count can be short.", "In our tests against measurement (in arXiv:1505.05245 and arXiv:2007.11150), r²SCAN put the d states of Zn and Cd 1.6 to 3.2 eV too high.", "Energies are from the valence-band top, and states are counted down to −12 eV, or −17 for Ba 5p and Zn 3d. A shell may have gaps between its marks, so its centre is a mean and needn't be a level. Weight in a distant band can pull a mark far out, and the centre too.", "The U lowers the filled states of the shell that it acts on and raises the empty ones, so these figures depend on its size.", "The shares of the highest filled and the lowest empty state are means over any states that are degenerate with them. Those within 0.3 eV can differ, since a flatter band nearby can outweigh that state.", "The empty d shell of Ba is projected on for the shares, and not for the counts.", "The d shell of Ba is wide enough to take in part of the neighbours' states, so its weight in the filled states can be too high.", "These states are calculated without spin–orbit coupling, which would split Ba 5p.", "The remaining notes are on the crystal's structure and ground state.", "The gap in r²SCAN+U may be too narrow, but a U on Mo or W can also open a gap in a crystal that is really a metal.", "r²SCAN+U can choose the wrong magnetic order, or give one to a crystal that really has none."], "caution": "Some of these results are doubtful; see the notes after them.", "structure": {"cell": {"a": 5.665, "b": 10.07, "c": 9.752, "beta": 92.71}, "sites": [["Ba", "4e", 0.2383, 0.1768, 0.0049], ["Zn", "4e", 0.1883, 0.6062, 0.8081], ["Mo", "4e", 0.3053, 0.6099, 0.1829], ["F", "4e", 0.0084, 0.7111, 0.2455], ["F", "4e", 0.0995, 0.5409, 0.6282], ["F", "4e", 0.133, 0.0626, 0.6216], ["F", "4e", 0.2418, 0.7, 0.9915], ["F", "4e", 0.3712, 0.0484, 0.3805], ["F", "4e", 0.3971, 0.538, 0.3723], ["F", "4e", 0.477, 0.7169, 0.7461]], "relaxed_in": "r²SCAN+U (U = 2.7 eV on Mo)", "starting_structure": "a calculated one from the Materials Project"}, "values": {"filled_shells": {"Ba 5p": {"electrons_per_atom": 6.0, "centre_eV": -10.95, "lower_mark_eV": -11.1, "upper_mark_eV": -10.1}, "Zn 3d": {"electrons_per_atom": 10.0, "centre_eV": -4.5, "lower_mark_eV": -6.1, "upper_mark_eV": -2.3}, "Mo 4d": {"electrons_per_atom": 3.8, "centre_eV": -2.3, "lower_mark_eV": -6.1, "upper_mark_eV": 0.0}, "F 2p": {"electrons_per_atom": 5.7, "centre_eV": -4.16, "lower_mark_eV": -6.0, "upper_mark_eV": -2.5}}, "shares_within_0.3_eV_of_the_valence_band_top_percent": {"Mo 4d": 68, "F 2p": 29, "Zn 3d": 1, "Ba 5d": 1, "the rest": 2}, "shares_within_0.3_eV_of_the_conduction_band_bottom_percent": {"Mo 4d": 11, "F 2p": 6, "Ba 5d": 2, "the rest": 81}, "shares_of_the_highest_filled_state_percent": {"Mo 4d": 66, "F 2p": 30, "Zn 3d": 1, "the rest": 2}, "shares_of_the_lowest_empty_state_percent": {"Mo 4d": 4, "F 2p": 4, "Ba 5d": 1, "the rest": 90}}, "ground_state": {"method": "r²SCAN+U", "program": "our DFT code", "energy_above_hull_meV_per_atom": 0, "magnetic_order": "antiferromagnetic", "kind_of_order_is_decided_in_this_method": false}, "notes_on_the_results": {"notes": ["The highest energy at which Ba 5p holds most of the states is −10.84 eV, and the next band begins 4.10 eV above that.", "The rest of the states lies in shells that aren't named, such as most elements' outer s, or in no orbital, as between the atoms. At the conduction-band bottom it is so large that the named shells are a poor description. Most metals' empty p shells aren't projected on, so their neighbours' counts and shares take in part of that weight.", "The remaining notes are on the crystal's structure and ground state.", "The magnetic order is undecided, since the lowest states are too close to rank with confidence.", "The gap depends on the order: in r²SCAN+U and on the same k-points, another state, with a net moment of 1.5 μB per formula unit, has a gap that is 0.10 eV narrower."]}, "run_times": {"this_property": ["Our DFT code, r²SCAN+U single point with density of states, 2 runs (40 atoms, 45 k-points, 360-point k-mesh for the density of states, spin-polarised): 16 to 21 min each on 16 vCPUs (Intel Xeon).", "Of these, the runs added for the analysis of the shells (methods run: r²SCAN+U) used 4.3 vCPU-hours.", "Of these, the runs added for the analysis of the band edges (methods run: r²SCAN+U) used 5.7 vCPU-hours.", "A calculation may also rest on runs that weren't added for it."]}}